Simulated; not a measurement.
{"formula": "Co3Cu2Al8", "space_group": "Cmmm", "property": "electric field gradients and quadrupole couplings", "method": {"name": "r²SCAN", "program": "dft", "known_error": "In our tests on 74 crystals, 83 quadrupole couplings of various elements lay typically 10% from the measured ones, and within 25% four times in five, though small ones can be far off."}, "notes": ["The remaining notes are on the crystal's structure and ground state.", "r²SCAN puts the magnetic metals Cr, Fe and Co too low in energy beside many of their compounds, so one that has been made can seem unstable, most of all where that element is among its competing phases."], "caution": "Some of these results are doubtful; see the notes after them.", "structure": {"cell": {"a": 8.02, "b": 11.348, "c": 4.028}, "sites": [["Co", "2a", 0, 0, 0], ["Co", "4h", 0.2417, 0, 0.5], ["Cu", "4i", 0, 0.2457, 0], ["Al", "4j", 0, 0.1245, 0.5], ["Al", "4j", 0, 0.3834, 0.5], ["Al", "8p", 0.2411, 0.3808, 0]], "relaxed_in": "r²SCAN", "starting_structure": "a calculated one from the Alexandria database"}, "values": {"sites": null}, "ground_state": {"method": "r²SCAN", "program": "dft", "energy_above_hull_meV_per_atom": 72, "magnetic_order": "none"}, "notes_on_the_results": {"notes": ["The gradients are for atoms at rest. Vzz is the tensor's principal value of largest size, in 10²¹ V/m², and η its asymmetry. C_Q is the size of eQVzz/h, for ⁶³Cu, which has spin 3/2 and Q = −220 mb (Stone, IAEA, INDC(NDS)-0833, 2021). A site's number counts its element's sites in the structure's order. None is given as a value, since a gradient at Cu didn't settle.", "The gradient at Cu didn't settle, since its Vzz of about −0.43 changes by 0.17 on a coarser mesh of k-points.", "Vzz at other sites: Co1 +1.64, Co2 −1.02, Al1 −0.89, Al2 −1.99 (with η = 0.87, so of unsure sign), Al3 +1.93. Vzz at Co2 is unsure, since it changes much with the k-points.", "At another element's site that isn't called unsure, a coarser mesh of k-points may change the gradient by up to a quarter, or by 0.04 × 10²¹ V/m² where it is small."]}, "run_times": {"this_property": ["r²SCAN single point with electric field gradients (13 atoms, 1,024 k-points): 14 s on 16 vCPUs (AMD EPYC).", "r²SCAN single point with electric field gradients (13 atoms, 432 k-points): 16 s on 4 vCPUs (AMD EPYC).", "Together these used 4.8 vCPU-minutes."]}}